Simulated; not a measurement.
{"formula": "Hf4Ir3Pd", "space_group": "Pm", "property": "electric field gradients and quadrupole couplings", "method": {"name": "r²SCAN", "program": "our DFT code", "known_error": "These runs use's own PAW data, which differ from the ground state's."}, "notes": ["The gradients are for atoms at rest. Vzz is the tensor's principal value of largest size. A coupling is the size of eQVzz/h, for the isotope's tabulated quadrupole moment Q (Stone, IAEA, INDC(NDS)-0833, 2021). A site's number counts its element's sites in the structure's order.", "Spin–orbit coupling is left out, which can move the gradients at and beside Hf and Ir. In our tests it moved some heavy elements' by next to nothing, and Bi's in Bi₂Se₃ by over half."], "caution": "Some of these results are doubtful; see the notes after them.", "structure": {"cell": {"a": 5.377, "b": 4.418, "c": 6.087, "beta": 90.13}, "sites": [["Hf", "1a", 0, 0, 0], ["Hf", "1a", 0.2214, 0, 0.4829], ["Hf", "1b", 0.5043, 0.5, 0.8409], ["Hf", "1b", 0.7165, 0.5, 0.3371], ["Ir", "1a", 0.5319, 0, 0.1133], ["Ir", "1a", 0.6933, 0, 0.6225], ["Ir", "1b", 0.1924, 0.5, 0.211], ["Pd", "1b", 0.0241, 0.5, 0.7105]], "relaxed_in": "r²SCAN", "starting_structure": "a guess, made by putting other elements into another crystal's structure, and relaxing or resizing it with learned potentials"}, "values": {"sites": {"Hf1": {"Vzz_1e21_V_per_m2": 18.6, "asymmetry": 0.81, "isotope": "177Hf", "quadrupole_coupling_size_MHz": 1515, "highest_NQR_line_MHz": 302}, "Hf2": {"Vzz_1e21_V_per_m2": 13.8, "asymmetry": 0.75, "isotope": "177Hf", "quadrupole_coupling_size_MHz": 1125, "highest_NQR_line_MHz": 227}, "Hf3": {"Vzz_1e21_V_per_m2": 23.2, "asymmetry": 0.06, "isotope": "177Hf", "quadrupole_coupling_size_MHz": 1890, "highest_NQR_line_MHz": 405}, "Hf4": {"Vzz_1e21_V_per_m2": 11.9, "asymmetry": 0.02, "isotope": "177Hf", "quadrupole_coupling_size_MHz": 969, "highest_NQR_line_MHz": 208}, "Ir1": {"Vzz_1e21_V_per_m2": 16.2, "asymmetry": 0.3, "Vzz_axis": "at 80° to its shortest bond (to Hf)", "isotope": "191Ir", "quadrupole_coupling_size_MHz": 321, "highest_NQR_line_MHz": 163}, "Ir2": {"Vzz_1e21_V_per_m2": -12.5, "asymmetry": 0.89, "Vzz_axis": "along b", "isotope": "191Ir", "quadrupole_coupling_size_MHz": 246, "highest_NQR_line_MHz": 139}, "Ir3": {"Vzz_1e21_V_per_m2": 23.1, "asymmetry": 0.37, "Vzz_axis": "at 89° to its shortest bond (to Hf)", "isotope": "191Ir", "quadrupole_coupling_size_MHz": 456, "highest_NQR_line_MHz": 233}, "Pd": {"Vzz_1e21_V_per_m2": -4.83, "asymmetry": 0.6, "isotope": "105Pd", "quadrupole_coupling_size_MHz": 77.1, "highest_NQR_line_MHz": 21.8}}}, "ground_state": {"method": "r²SCAN", "program": "our DFT code", "energy_above_hull_meV_per_atom": 21, "magnetic_order": "none"}, "notes_on_the_results": {"notes": ["By Löwdin's projections in our DFT code, Ir1's d orbitals hold 8.02 electrons, and dxy + dx²−y² − (dxz + dyz)/2 − dz² is −0.03, with z along the axis of Vzz; Ir2's d orbitals hold 8.05 electrons, and dxy + dx²−y² − (dxz + dyz)/2 − dz² is +0.04, with z along the axis of Vzz; Ir3's d orbitals hold 8.03 electrons, and dxy + dx²−y² − (dxz + dyz)/2 − dz² is −0.03, with z along the axis of Vzz. These counts move charge from anions to cations, so they compare only between sites with like neighbours, and to about 0.03 electron. A positive imbalance makes Vzz more positive, but uneven p orbitals, which aren't counted, often outweigh it.", "The gradient at Pd is what is left of large parts that cancel. In our repeats of gradients over 0.3 × 10²¹ V/m² that passed our other checks, our DFT code's and VASP's sizes differed by over a quarter at 3 of 36 sites of Pd.", "The gradient at Ir1, Ir2 and Ir3 is less sure than the known error says.", "At Hf1, Hf2, Hf3, Hf4 and Pd, a coarser mesh of k-points may change the gradient by up to a quarter, or by 0.04 × 10²¹ V/m² where it is small.", "Where the asymmetry is near 1, Vzz's sign and axis say little."]}, "run_times": {"this_property": ["Our DFT code, r²SCAN single point with electric field gradients (8 atoms, 2,688 k-points): 3.1 min on 16 vCPUs (Intel Xeon).", "Our DFT code, r²SCAN single point with electric field gradients on a coarser k-mesh as a check (8 atoms, 1,296 k-points): 2.0 min on 4 vCPUs (Intel Xeon).", "Our DFT code, r²SCAN single point (8 atoms, 576 k-points): 37 s on 16 vCPUs (AMD EPYC).", "Together these used 68 vCPU-minutes."]}}